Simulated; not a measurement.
{"formula": "Pt3Zn7", "space_group": "C2/m", "property": "relaxed structure and formation energy", "method": {"name": "r²SCAN", "program": "our DFT code", "known_error": "On alloys and other crystals with few anions or none in our tests, it missed measured formation enthalpies by 0.05 eV per atom and volumes by 1.5% on average. Its competing phases and elements may have used any of our builds. Put on one zero, their energies agreed within 0.13 meV per atom in nine of ten, but about one magnetic run in fifty ended in another state."}, "notes": ["A learned potential took the relaxation's first steps, and DFT finished it. No distortion of lower symmetry was looked for, except any that an order of spins or orbitals brings, so the crystal may be unstable against one.", "The values with spin–orbit coupling rest on a further run, with no atom moved. All the others leave it out. In our tests on six compounds, our DFT code and VASP differed by 0.01 eV per atom on average in the coupling's effect on the formation energy.", "The hull is built from a list of measured and predicted phases of these elements, in the same method. Most of those were relaxed by a learned potential and then loosely by DFT, which in a few left the potential's cell as it was.", "In our tests the cohesive energies of 22 transition metals missed by 0.4 eV per atom on average, and a compound carries its elements' errors in proportion.", "The states at the Fermi level are averaged over about 0.1 eV.", "A label such as Pt1 counts that element's sites, in the structure's order.", "The formation energy is relative to fcc Pt and hcp Zn.", "Our list of phases has no other structure of this formula, so none was compared."], "structure": {"cell": {"a": 13.905, "b": 3.858, "c": 5.387, "beta": 102.83}, "sites": [["Pt", "2a", 0, 0, 0], ["Pt", "4i", 0.1934, 0, 0.6232], ["Zn", "2c", 0, 0, 0.5], ["Zn", "4i", 0.2004, 0, 0.1178], ["Zn", "4i", 0.3944, 0, 0.6914], ["Zn", "4i", 0.4029, 0, 0.1963]], "relaxed_in": "r²SCAN", "before_relaxation": {"source": "a calculated one from the Alexandria database", "space_group": "C2/m", "cell": {"a": 14.101, "b": 3.944, "c": 5.425, "beta": 104.53}, "sites": [["Pt", "2a", 0, 0, 0], ["Pt", "4i", 0.1926, 0, 0.6192], ["Zn", "2c", 0, 0, 0.5], ["Zn", "4i", 0.201, 0, 0.1178], ["Zn", "4i", 0.3941, 0, 0.6937], ["Zn", "4i", 0.4016, 0, 0.1967]]}}, "values": {"formation_energy_eV_per_atom": -0.444, "energy_above_hull_meV_per_atom": 39, "cohesive_energy_eV_per_atom": 3.18, "band_gap_eV": 0.0, "states_at_fermi_level_per_eV_per_atom": 0.3, "unenhanced_sommerfeld_coefficient_mJ_per_K2_per_mol_of_atoms": 0.7, "density_g_per_cm3": 12.29, "volume_Å3_per_atom": 14.09, "magnetic_order": "none", "formation_energy_with_spin_orbit_eV_per_atom": -0.423, "band_gap_with_spin_orbit_eV": 0.0, "states_at_fermi_level_with_spin_orbit_per_eV_per_atom": 0.3, "dimensions_of_bonding": 3, "is_polar": false, "nearest_neighbours_Å": {"Pt–Zn": 2.62, "Zn–Zn": 2.67}, "neighbours": {"Pt1": "12 Zn at 2.69 to 2.75 Å [cuboctahedron]", "Pt2": "10 Zn at 2.62 to 2.75 Å and 2 Pt at 2.98 Å [cuboctahedron]", "Zn1": "4 Pt (2 at 2.62 and 2 at 2.69 Å) and 8 Zn (4 at 2.69 and 4 at 2.76 Å) [cuboctahedron]", "Zn2": "5 Pt at 2.63 to 2.75 Å and 7 Zn (2 at 2.67, 3 at 2.75 and 2 at 2.83 Å) [cuboctahedron]", "Zn3": "7 Zn at 2.67 to 2.76 Å and 5 Pt (2 at 2.68, 1 at 2.74 and 2 at 2.75 Å) [cuboctahedron]", "Zn4": "4 Pt (2 at 2.65 and 2 at 2.70 Å) and 8 Zn (2 at 2.69, 2 at 2.70 and 4 at 2.75 Å) [cuboctahedron]"}, "lowest_mixture_of_other_formulas": [{"formula": "PtZn2", "space_group": "Cmcm", "share_of_atoms": 0.6, "formation_energy_eV_per_atom": -0.512, "structure_is_from": "Alexandria"}, {"formula": "PtZn3", "space_group": "I4/mmm", "share_of_atoms": 0.4, "formation_energy_eV_per_atom": -0.441, "structure_is_from": "the Materials Project"}], "energy_above_that_mixture_meV_per_atom": 39}, "notes_on_the_results": {"notes": ["The relaxed crystal is itself among the listed phases, one from Alexandria.", "No lower state came from starting with parallel spins."]}, "run_times": {"relaxation_and_ground_state": ["The learned potential PET-MAD, first guess at the structure, which DFT may not use (10 atoms): 10 s on 4 vCPUs (AMD EPYC).", "Our DFT code, r²SCAN single point, 2 runs (10 atoms): 14 s (72 k-points, spin-polarised) and 15 s (243 k-points, light settings) on 4 vCPUs.", "Our DFT code, r²SCAN single point, 3 runs (10 atoms): from 7 s (243 k-points, spin-polarised, light settings) to 8 s (675 k-points) on 16 vCPUs (AMD EPYC), summing to 23 s.", "Our DFT code, r²SCAN relaxation, 2 runs (10 atoms): 12 s (675 k-points, 6 steps) and 13 s (280 k-points, 7 steps) on 16 vCPUs (AMD EPYC).", "Our DFT code, r²SCAN single point with band energies (10 atoms, 360 k-points, bands at 432 k-points): 15 s on 16 vCPUs (AMD EPYC).", "Our DFT code, r²SCAN single point with density of states (10 atoms, 144 k-points, 1,152-point k-mesh for the density of states): 10 s on 16 vCPUs (AMD EPYC).", "Our DFT code, r²SCAN+SOC single point with density of states (10 atoms, 144 k-points, 1,152-point k-mesh for the density of states): 37 s on 16 vCPUs (AMD EPYC).", "Together these used 32 vCPU-minutes."]}}